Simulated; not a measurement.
{"formula": "Ca3(BO3)2", "space_group": "Pnnm", "property": "electric field gradients and quadrupole couplings", "method": {"name": "r²SCAN", "program": "dft", "known_error": "In our tests on 74 crystals, 83 quadrupole couplings of various elements lay typically 10% from the measured ones, and within 25% four times in five, though small ones can be far off."}, "notes": ["The gradients are for atoms at rest. Vzz is the tensor's principal value of largest size. A coupling is the size of eQVzz/h, for the isotope's tabulated quadrupole moment Q (Stone, IAEA, INDC(NDS)-0833, 2021). A site's number counts its element's sites in the structure's order.", "The remaining notes are on the crystal's structure and ground state.", "The gap in r²SCAN is typically 20 to 30% too narrow, by our tests."], "caution": "Some of these results are doubtful; see the notes after them.", "values": {"sites": {"Ca1": {"Vzz_1e21_V_per_m2": 5.31, "asymmetry": 0.75, "isotope": "43Ca", "quadrupole_coupling_size_MHz": 5.24, "highest_NQR_line_MHz": 1.06}, "Ca2": {"Vzz_1e21_V_per_m2": 1.98, "asymmetry": 0.49, "isotope": "43Ca", "quadrupole_coupling_size_MHz": 1.95, "highest_NQR_line_MHz": 0.407}, "B": {"Vzz_1e21_V_per_m2": 2.74, "asymmetry": 0.05, "Vzz_axis": "at 88° to its shortest bond (to O)", "isotope": "11B", "quadrupole_coupling_size_MHz": 2.69, "highest_NQR_line_MHz": 1.35}, "O1": {"Vzz_1e21_V_per_m2": -5.63, "asymmetry": 0.9, "isotope": "17O", "quadrupole_coupling_size_MHz": 3.49, "highest_NQR_line_MHz": 0.937}, "O2": {"Vzz_1e21_V_per_m2": -5.78, "asymmetry": 0.82, "isotope": "17O", "quadrupole_coupling_size_MHz": 3.58, "highest_NQR_line_MHz": 0.975}}}, "structure": {"cell": {"a": 4.832, "b": 6.105, "c": 9.224}, "sites": [["Ca", "2a", 0, 0, 0], ["Ca", "4f", 0, 0.5, 0.1875], ["B", "4g", 0.4628, 0.2595, 0], ["O", "4g", 0.2613, 0.6843, 0], ["O", "8h", 0.1794, 0.7195, 0.3714]], "relaxed_in": "r²SCAN", "starting_structure": "a guess, made by putting other elements into another crystal's structure, and relaxing or resizing it with learned potentials"}, "ground_state": {"method": "r²SCAN", "program": "dft", "energy_above_hull_meV_per_atom": 28, "magnetic_order": "none"}, "notes_on_the_results": {"notes": ["Among the atoms of B, Vzz lies along 2 different directions.", "By Löwdin's projections, B's p orbital along the axis of Vzz holds 0.54 electrons, and the two across it 0.64 each on average. These counts move charge from anions to cations, so they compare only between sites with like neighbours, and to about 0.03 electron. In our tests an imbalance of under 0.2 electron followed the gradient poorly.", "Where the asymmetry is near 1, Vzz's sign and axis say little.", "The remaining notes are on the crystal's structure and ground state.", "The crystal lies 28 meV per atom above another structure of this formula, a measured one (COD 9007607) in space group R-3c."]}, "run_times": {"this_property": ["r²SCAN single point with electric field gradients (22 atoms, 144 k-points): 19 s on 4 vCPUs (AMD EPYC).", "r²SCAN single point (22 atoms, 144 k-points): 29 s on 4 vCPUs (AMD EPYC).", "Together these used 3.2 vCPU-minutes."]}}